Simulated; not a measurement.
{"formula": "C18H12CuIN6S2", "space_group": "P-1", "property": "electric field gradients and quadrupole couplings", "method": {"name": "r²SCAN+rVV10", "program": "dft", "known_error": "In our tests on 74 crystals, 83 quadrupole couplings of various elements lay typically 10% from the measured ones, and within 25% four times in five, though small ones can be far off."}, "notes": ["The gradients are for atoms at rest. Vzz is the tensor's principal value of largest size. A coupling is the size of eQVzz/h, for the isotope's tabulated quadrupole moment Q (Stone, IAEA, INDC(NDS)-0833, 2021). A site's number counts its element's sites in the structure's order.", "Spin–orbit coupling is left out, which can move the gradients at and beside I. In our tests it moved some heavy elements' by next to nothing, and Bi's in Bi₂Se₃ by over half.", "Our tests had no ²H, and no ¹⁴N in a molecule. Where water or a CH₃, NH₃ or NH₄ group turns, a measured coupling is an average, and can be far smaller.", "The remaining notes are on the crystal's structure and ground state.", "r²SCAN binds monovalent Cu in halides too weakly against divalent Cu and the metal, by 0.3 to 0.5 eV for each Cu atom in our tests against measurement. So it makes the real CuCl, CuBr and CuI unstable, and halides with less Cu too stable.", "r²SCAN+rVV10 puts Cu's and Ag's filled d levels too high, so such a compound's gap is typically 0.6 to 1.1 eV too narrow, and can close."], "caution": "Some of these results are doubtful; see the notes after them.", "values": {"sites": {"Cu": {"Vzz_1e21_V_per_m2": -5.25, "asymmetry": 0.17, "Vzz_axis": "at 28° to its shortest bond (to N)", "isotope": "63Cu", "quadrupole_coupling_size_MHz": 27.9, "highest_NQR_line_MHz": 14.0}, "C1": {"Vzz_1e21_V_per_m2": 3.0, "asymmetry": 0.83}, "C2": {"Vzz_1e21_V_per_m2": 3.77, "asymmetry": 0.5}, "C3": {"Vzz_1e21_V_per_m2": 3.1, "asymmetry": 0.04}, "C4": {"Vzz_1e21_V_per_m2": 2.23, "asymmetry": 0.19}, "C5": {"Vzz_1e21_V_per_m2": 3.48, "asymmetry": 0.14}, "C6": {"Vzz_1e21_V_per_m2": 3.37, "asymmetry": 0.81}, "C7": {"Vzz_1e21_V_per_m2": 2.46, "asymmetry": 0.43}, "C8": {"Vzz_1e21_V_per_m2": 2.97, "asymmetry": 0.81}, "C9": {"Vzz_1e21_V_per_m2": 3.28, "asymmetry": 0.44}, "C10": {"Vzz_1e21_V_per_m2": 3.24, "asymmetry": 0.52}, "C11": {"Vzz_1e21_V_per_m2": 2.2, "asymmetry": 0.27}, "C12": {"Vzz_1e21_V_per_m2": 2.42, "asymmetry": 0.18}, "C13": {"Vzz_1e21_V_per_m2": 2.41, "asymmetry": 0.48}, "C14": {"Vzz_1e21_V_per_m2": 1.95, "asymmetry": 0.57}, "C15": {"Vzz_1e21_V_per_m2": 4.05, "asymmetry": 0.59}, "C16": {"Vzz_1e21_V_per_m2": 3.2, "asymmetry": 0.82}, "C17": {"Vzz_1e21_V_per_m2": 3.15, "asymmetry": 0.03}, "C18": {"Vzz_1e21_V_per_m2": 3.73, "asymmetry": 0.11}, "N1": {"Vzz_1e21_V_per_m2": -7.04, "asymmetry": 0.28, "isotope": "14N", "quadrupole_coupling_size_MHz": 3.48, "highest_NQR_line_MHz": 2.85}, "N2": {"Vzz_1e21_V_per_m2": -9.14, "asymmetry": 0.12, "isotope": "14N", "quadrupole_coupling_size_MHz": 4.52, "highest_NQR_line_MHz": 3.52}, "N3": {"Vzz_1e21_V_per_m2": -7.16, "asymmetry": 0.27, "isotope": "14N", "quadrupole_coupling_size_MHz": 3.54, "highest_NQR_line_MHz": 2.9}, "N4": {"Vzz_1e21_V_per_m2": -8.88, "asymmetry": 0.03, "isotope": "14N", "quadrupole_coupling_size_MHz": 4.39, "highest_NQR_line_MHz": 3.32}, "N5": {"Vzz_1e21_V_per_m2": -9.08, "asymmetry": 0.06, "isotope": "14N", "quadrupole_coupling_size_MHz": 4.49, "highest_NQR_line_MHz": 3.43}, "N6": {"Vzz_1e21_V_per_m2": -9.11, "asymmetry": 0.13, "isotope": "14N", "quadrupole_coupling_size_MHz": 4.5, "highest_NQR_line_MHz": 3.52}, "H1": {"Vzz_1e21_V_per_m2": 2.8, "asymmetry": 0.07, "isotope": "2H", "quadrupole_coupling_size_MHz": 0.194, "highest_NQR_line_MHz": 0.149}, "H2": {"Vzz_1e21_V_per_m2": 2.81, "asymmetry": 0.04, "isotope": "2H", "quadrupole_coupling_size_MHz": 0.194, "highest_NQR_line_MHz": 0.148}, "H3": {"Vzz_1e21_V_per_m2": 2.9, "asymmetry": 0.08, "isotope": "2H", "quadrupole_coupling_size_MHz": 0.2, "highest_NQR_line_MHz": 0.154}, "H4": {"Vzz_1e21_V_per_m2": 2.78, "asymmetry": 0.06, "isotope": "2H", "quadrupole_coupling_size_MHz": 0.192, "highest_NQR_line_MHz": 0.147}, "H5": {"Vzz_1e21_V_per_m2": 2.71, "asymmetry": 0.08, "isotope": "2H", "quadrupole_coupling_size_MHz": 0.187, "highest_NQR_line_MHz": 0.145}, "H6": {"Vzz_1e21_V_per_m2": 2.88, "asymmetry": 0.05, "isotope": "2H", "quadrupole_coupling_size_MHz": 0.199, "highest_NQR_line_MHz": 0.152}, "H7": {"Vzz_1e21_V_per_m2": 2.74, "asymmetry": 0.06, "isotope": "2H", "quadrupole_coupling_size_MHz": 0.189, "highest_NQR_line_MHz": 0.145}, "H8": {"Vzz_1e21_V_per_m2": 2.94, "asymmetry": 0.08, "isotope": "2H", "quadrupole_coupling_size_MHz": 0.203, "highest_NQR_line_MHz": 0.156}, "H9": {"Vzz_1e21_V_per_m2": 2.86, "asymmetry": 0.06, "isotope": "2H", "quadrupole_coupling_size_MHz": 0.198, "highest_NQR_line_MHz": 0.151}, "H10": {"Vzz_1e21_V_per_m2": 2.76, "asymmetry": 0.08, "isotope": "2H", "quadrupole_coupling_size_MHz": 0.191, "highest_NQR_line_MHz": 0.147}, "H11": {"Vzz_1e21_V_per_m2": 2.86, "asymmetry": 0.03, "isotope": "2H", "quadrupole_coupling_size_MHz": 0.197, "highest_NQR_line_MHz": 0.149}, "H12": {"Vzz_1e21_V_per_m2": 2.74, "asymmetry": 0.08, "isotope": "2H", "quadrupole_coupling_size_MHz": 0.189, "highest_NQR_line_MHz": 0.146}, "S1": {"Vzz_1e21_V_per_m2": -24.7, "asymmetry": 0.85, "isotope": "33S", "quadrupole_coupling_size_MHz": 41.5, "highest_NQR_line_MHz": 23.1}, "S2": {"Vzz_1e21_V_per_m2": -24.5, "asymmetry": 0.86, "isotope": "33S", "quadrupole_coupling_size_MHz": 41.0, "highest_NQR_line_MHz": 22.9}, "I": {"Vzz_1e21_V_per_m2": 27.1, "asymmetry": 0.57, "isotope": "127I", "quadrupole_coupling_size_MHz": 452, "highest_NQR_line_MHz": 128}}}, "structure": {"cell": {"a": 8.398, "b": 10.652, "c": 11.77, "alpha": 99.32, "beta": 107.79, "gamma": 96.82}, "sites": [["Cu", "2i", 0.1124, 0.074, 0.0987], ["C", "2i", 0.051, 0.3199, 0.2124], ["C", "2i", 0.0588, 0.6837, 0.5091], ["C", "2i", 0.0581, 0.4522, 0.2405], ["C", "2i", 0.1016, 0.7653, 0.4384], ["C", "2i", 0.1297, 0.5301, 0.1788], ["C", "2i", 0.1847, 0.339, 0.0708], ["C", "2i", 0.1944, 0.4727, 0.0913], ["C", "2i", 0.2245, 0.9216, 0.2847], ["C", "2i", 0.2686, 0.7793, 0.4366], ["C", "2i", 0.2703, 0.5465, 0.0195], ["C", "2i", 0.3228, 0.639, 0.5645], ["C", "2i", 0.3208, 0.6805, 0.051], ["C", "2i", 0.3334, 0.8642, 0.3673], ["C", "2i", 0.3564, 0.5455, 0.8546], ["C", "2i", 0.3895, 0.7388, 0.9754], ["C", "2i", 0.4449, 0.0276, 0.2391], ["C", "2i", 0.4378, 0.0268, 0.6816], ["C", "2i", 0.4931, 0.1098, 0.6168], ["N", "2i", 0.1142, 0.2634, 0.1292], ["N", "2i", 0.1685, 0.6197, 0.5737], ["N", "2i", 0.2773, 0.0013, 0.2209], ["N", "2i", 0.2906, 0.4783, 0.9201], ["N", "2i", 0.3793, 0.7148, 0.5004], ["N", "2i", 0.4067, 0.672, 0.8746], ["H", "2i", -0.0102, 0.2551, 0.2549], ["H", "2i", 0.002, 0.4914, 0.307], ["H", "2i", 0.008, 0.815, 0.3875], ["H", "2i", 0.0691, 0.3323, 0.4864], ["H", "2i", 0.088, 0.9031, 0.2653], ["H", "2i", 0.1296, 0.6332, 0.1955], ["H", "2i", 0.2346, 0.2912, 0.0042], ["H", "2i", 0.3102, 0.738, 0.1321], ["H", "2i", 0.3048, 0.0034, 0.6722], ["H", "2i", 0.4318, 0.8425, 0.9955], ["H", "2i", 0.406, 0.1538, 0.5535], ["H", "2i", 0.4843, 0.0941, 0.1879], ["S", "2i", 0.3675, 0.4424, 0.7228], ["S", "2i", 0.4843, 0.5615, 0.6441], ["I", "2i", 0.1903, 0.022, 0.8961]], "relaxed_in": "r²SCAN+rVV10", "starting_structure": "a measured one from the Crystallography Open Database"}, "ground_state": {"method": "r²SCAN+rVV10", "program": "dft", "energy_above_hull_meV_per_atom": 252, "magnetic_order": "none"}, "notes_on_the_results": {"notes": ["By Löwdin's projections, Cu's d orbitals hold 9.78 electrons, and dxy + dx²−y² − (dxz + dyz)/2 − dz² is +0.07, with z along the axis of Vzz. These counts move charge from anions to cations, so they compare only between sites with like neighbours, and to about 0.03 electron. A positive imbalance makes Vzz more positive, but uneven p orbitals, which aren't counted, often outweigh it.", "Where the asymmetry is near 1, Vzz's sign and axis say little."]}, "run_times": {"this_property": ["r²SCAN+rVV10 single point with electric field gradients (80 atoms, 45 k-points): 61 s on 16 vCPUs (AMD EPYC).", "r²SCAN+rVV10 single point (80 atoms, 45 k-points): 2.5 min on 16 vCPUs (Intel Xeon).", "Together these used 57 vCPU-minutes."]}}